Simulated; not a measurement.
{"formula": "Sc6Pd5Ag", "space_group": "Immm", "property": "relaxed structure and formation energy", "method": {"name": "r²SCAN", "program": "dft", "known_error": "On alloys and other crystals with few anions or none in our tests, it missed measured formation enthalpies by 0.05 eV per atom and volumes by 1.5% on average. Its competing phases and elements may have used any of our builds. Put on one zero, their energies agreed within 0.13 meV per atom in nine of ten, but about one magnetic run in fifty ended in another state."}, "notes": ["A learned potential took the relaxation's first steps, and DFT finished it. No distortion of lower symmetry was looked for, except any that an order of spins or orbitals brings, so the crystal may be unstable against one.", "The hull is built from a list of measured and predicted phases of these elements, in the same method. Most of those were relaxed by a learned potential and then loosely by DFT, which in a few left the potential's cell as it was.", "In our tests the cohesive energies of 22 transition metals missed by 0.4 eV per atom on average, and a compound carries its elements' errors in proportion.", "The states at the Fermi level are averaged over about 0.1 eV.", "A label such as Sc1 counts that element's sites, in the structure's order.", "The formation energy is relative to hcp Sc (ferromagnetic in r²SCAN, unlike the real metal; the moments lower that metal by about 40 meV per Sc atom), fcc Pd (ferromagnetic in r²SCAN, unlike the real metal; the moments lower that metal by about 10 meV per Pd atom) and fcc Ag.", "Our list of phases has no other structure of this formula, so none was compared."], "structure": {"cell": {"a": 4.68, "b": 6.654, "c": 14.013}, "sites": [["Sc", "4g", 0, 0.2432, 0], ["Sc", "8l", 0, 0.2533, 0.3307], ["Pd", "2b", 0, 0.5, 0.5], ["Pd", "4i", 0, 0, 0.1678], ["Pd", "4j", 0.5, 0, 0.3361], ["Ag", "2c", 0.5, 0.5, 0]], "relaxed_in": "r²SCAN", "before_relaxation": {"source": "a calculated one from the Alexandria database", "space_group": "Immm", "cell": {"a": 4.715, "b": 6.67, "c": 14.109}, "sites": [["Sc", "4g", 0, 0.2428, 0], ["Sc", "8l", 0, 0.2534, 0.3305], ["Pd", "2b", 0, 0.5, 0.5], ["Pd", "4i", 0, 0, 0.1677], ["Pd", "4j", 0.5, 0, 0.3359], ["Ag", "2c", 0.5, 0.5, 0]]}}, "values": {"formation_energy_eV_per_atom": -0.796, "energy_above_hull_meV_per_atom": 5, "cohesive_energy_eV_per_atom": 4.76, "band_gap_eV": 0.0, "states_at_fermi_level_per_eV_per_atom": 0.66, "unenhanced_sommerfeld_coefficient_mJ_per_K2_per_mol_of_atoms": 1.56, "density_g_per_cm3": 6.92, "volume_Å3_per_atom": 18.18, "magnetic_order": "none", "dimensions_of_bonding": 3, "is_polar": false, "nearest_neighbours_Å": {"Sc–Pd": 2.84, "Sc–Ag": 2.9}, "neighbours": {"Sc1": "6 Pd (4 at 2.85 and 2 at 2.86 Å), 2 Ag at 2.90 Å and 6 Sc (1 at 3.24, 4 at 3.33 and 1 at 3.42 Å)", "Sc2": "7 Pd (1 at 2.84, 3 at 2.86 and 3 at 2.88 Å), 1 Ag at 2.91 Å and 6 Sc at 3.26 to 3.37 Å", "Pd1": "8 Sc (4 at 2.85 and 4 at 2.88 Å), 4 Pd at 3.32 Å and 2 Ag at 3.33 Å", "Pd2": "8 Sc (2 at 2.84, 2 at 2.85 and 4 at 2.86 Å) and 6 Pd (4 at 3.32 and 2 at 3.33 Å)", "Pd3": "8 Sc (4 at 2.86 and 4 at 2.88 Å), 2 Ag at 3.28 Å and 4 Pd (2 at 3.32 and 2 at 3.33 Å)", "Ag": "8 Sc (4 at 2.90 and 4 at 2.91 Å) and 6 Pd (4 at 3.28 and 2 at 3.33 Å)"}, "lowest_mixture_of_other_formulas": [{"formula": "ScPd", "space_group": "Pm-3m", "share_of_atoms": 0.5, "formation_energy_eV_per_atom": -0.908, "structure_is_from": "the Materials Project"}, {"formula": "Sc3Pd2Ag", "space_group": "P4/mmm", "share_of_atoms": 0.5, "formation_energy_eV_per_atom": -0.695, "structure_is_by_analogy": true}], "energy_above_that_mixture_meV_per_atom": 5}, "notes_on_the_results": {"notes": ["The relaxed crystal is itself among the listed phases, one from Alexandria.", "No lower state came from starting with parallel or opposed spins."]}, "run_times": {"relaxation_and_ground_state": ["The learned potential PET-MAD, first guess at the structure, which DFT may not use (12 atoms): 13 s on 4 vCPUs (AMD EPYC).", "r²SCAN single point, 9 runs (12 atoms): from 7 s (144 k-points, light settings) to 33 s (144 k-points, spin-polarised, light settings) on 4 vCPUs (AMD EPYC), summing to 3.3 min.", "r²SCAN single point, 2 runs: 12 s (12 atoms, 432 k-points) and 25 s (24 atoms, 72 k-points, spin-polarised, light settings) on 16 vCPUs (AMD EPYC).", "r²SCAN relaxation (12 atoms, 200 k-points, 4 steps): 13 s on 16 vCPUs (AMD EPYC).", "r²SCAN single point with band energies (12 atoms, 192 k-points, bands at 175 k-points): 19 s on 16 vCPUs (AMD EPYC).", "Together these used 33 vCPU-minutes."]}}